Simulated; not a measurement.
{"formula": "La3YSe6", "space_group": "P2_1/c", "property": "refractive index and optical absorption", "method": {"name": "r²SCAN+rVV10 by independent particles, moved to HSE06's gap, without excitons, local fields, phonons or spin–orbit coupling", "program": "dft", "known_error": "In our tests on 54 crystals with direct gaps over 1.2 eV, it missed the refractive index measured below the gap by 3% on average, while Abbe numbers were about a quarter too high, and absorption near the edge was often only half the measured."}, "notes": ["r²SCAN+rVV10 misplaces the f levels of La, so the transitions from or to them are unreliable.", "The onsets share the error of HSE06's gap. In our tests on 150 semiconductors to which it gave 1 to 4 eV, HSE06 missed the measured gap by 0.3 eV on average, and was up to about 1 eV too narrow in ionic ones.", "The remaining notes are on the crystal's structure and ground state.", "The gap in r²SCAN+rVV10 is typically 20 to 30% too narrow, by our tests."], "caution": "Some of these results are doubtful; see the notes after them.", "values": {"refractive_index_at_long_wavelengths": 2.57, "electronic_permittivity": 6.61, "refractive_index_at_589_nm": 2.77, "refractive_index_at_589_nm_by_polarisation": {"perpendicular to the ab plane": 2.73, "along a": 2.75, "along b": 2.84}, "birefringence_at_long_wavelengths": 0.093, "birefringence_at_589_nm": 0.113, "abbe_number": 9.5, "onset_of_direct_absorption_at_1_per_μm_eV": 3.06, "onset_above_band_gap_eV": 0.4, "onset_of_direct_absorption_at_10_per_μm_eV": 3.32, "direct_absorption_at_589_nm_per_μm": 0, "efficiency_of_an_ideal_solar_cell_0.5_μm_thick_by_direct_absorption_percent": 3.6}, "structure": {"cell": {"a": 7.087, "b": 7.842, "c": 12.654, "beta": 122.93}, "sites": [["La", "2a", 0, 0, 0], ["La", "4e", 0.2933, 0.0987, 0.7528], ["Y", "2d", 0.5, 0, 0.5], ["Se", "4e", 0.102, 0.0615, 0.258], ["Se", "4e", 0.2563, 0.679, 0.0775], ["Se", "4e", 0.4114, 0.188, 0.0766]], "relaxed_in": "r²SCAN+rVV10", "starting_structure": "a calculated one from the Alexandria database"}, "ground_state": {"method": "r²SCAN+rVV10", "program": "dft", "energy_above_hull_meV_per_atom": 76, "magnetic_order": "none"}, "notes_on_the_results": {"notes": ["Every transition is moved up by 0.60 eV, which makes the least direct gap 2.94 eV, as in HSE06. The band gap in HSE06 is 2.66 eV, and without phonons nothing is absorbed between the two.", "The transition across r²SCAN+rVV10's least direct gap, at Γ, is weak: its Kane energy 2|p|²/m is 0.31 eV, as a mean over polarisations. The first transition at that point whose mean Kane energy is 1 eV or more lies 0.30 eV higher.", "Some polarisation reaches 1 per μm at 2.99 eV, and at 3.23 eV all of them do, a spread of 0.24 eV. The first polarisation lies along b and the last along a, 90° apart.", "Up to 10 eV, the mean ε₂, smoothed by 0.1 eV, has a peak of 9.9 at 4.2 eV.", "Sunlight (AM1.5G) offers 4.4 mA/cm² above the band gap of 2.66 eV, of which a film 500 nm thick on a mirror, with no reflection at its front, absorbs 1.7 by direct transitions. With only the radiative loss of a perfect absorber with that gap, a film's efficiency would be 3.6%.", "Spin–orbit coupling, which is left out, narrows the band gap by 0.08 eV, and may move the onsets by as much.", "The remaining notes are on the crystal's structure and ground state.", "The crystal lies 76 meV per atom above another structure of this formula, one built by analogy with a form of La₃LuSe₆, in space group Pnnm."]}, "run_times": {"this_property": ["HSE06 single point with band energies (20 atoms, 24 k-points, bands at 4 k-points): 60 s on 32 vCPUs (Intel Xeon).", "r²SCAN+rVV10 single point with independent-particle optics (20 atoms, 36 k-points, 326 bands, k·p interpolation between the k-points): 78 s on 16 vCPUs (Intel Xeon).", "r²SCAN+rVV10 single point with independent-particle optics (20 atoms, 36 k-points, 1 k-point for the optics, 120 empty bands): 33 s on 16 vCPUs (Intel Xeon).", "Together these used 62 vCPU-minutes."]}}